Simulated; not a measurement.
{"material": "amorphous SiO₂/largely crystalline HfO₂ with an oxide layer of 75% Sn and 25% Nb", "family": "dipole layers between amorphous silica and largely crystalline hafnia", "design": {"dopant": "Sn", "codopant": "Nb", "share": 25}, "added_cations_1e14_per_cm2": {"Nb": 1.81, "Sn": 5.44}, "method": "Learned potentials made this structure. NEP89 quenched the two films, and PET-MAD relaxed them, and then, with every mass set to 25 u, melted the middle of the stack at 5000 K, held it at 3200 K for 4.5 ps, cooled it to 1400 K in 9 ps and then to 100 K, and relaxed it. r²SCAN at 500 eV (PAW, Γ point, dipole correction) then relaxed it for up to 12 steps, towards 0.12 eV/Å. Atoms tagged 0 stayed where the potentials put them, and those tagged 2 moved as one body. The undoped stacks' and crystalline oxides' values were calculated beforehand in the DFT code, with the same PAW files. A threshold shift is the vacuum step of a blank, which is the same stack with a layer of HfO₂, less this stack's.", "check_against_measurements": "This method missed its check: for six elements, differences between mean shifts were 0.32 V off, where 0.25 was allowed and predicting no change gives 0.44. That supports a large change's direction, and not its size. The other quantities are unchecked. No measured shift was compared for Nb. No measured shift was compared for Sn.", "limits": "There is no silicon channel, gate metal or fixed charge, and the layer was put at the interface by hand. The potentials have no explicit long-range electrostatics. PET-MAD's energies favour large dipoles more than r²SCAN's do, so it probably exaggerates differences between layers. The slab's free faces can set its gap. The melt's height is fixed by an assumed volume for each oxide, which the added thickness mostly repeats.", "note": "This is one small glass. Its step scatters from glass to glass by 0.6 to 1.2 V, depending on the layer, so only the mean of many is a prediction. A state's shares are as the DFT code divides it among the atoms, and another division would give other shares.", "zero_of_the_shifts": "The blank only adds HfO₂ to HfO₂, which should shift nothing, yet its vacuum step lies 0.26 ± 0.05 V from that of the stack with no layer, for an unknown cause. So the zero of these shifts is unsure by about that much, and those from the blank were mostly more negative than the measured ones. This layer's mean shift is negative from the blank and positive from the stack with no layer, so the calculation doesn't show which way it moves a threshold.", "threshold_shift_of_all_cells_V": {"mean": -0.129, "standard_error": 0.076, "cells": 112, "mean_from_the_stack_with_no_layer": 0.129}, "r2SCAN": {"vacuum_step_hafnia_less_silica_eV": -2.264, "slab_gap_eV": 2.812, "highest_filled_state_shares": {"O": 0.95, "Si": 0.04, "Hf": 0.0, "Sn": 0.0, "Nb": 0.0}, "lowest_empty_state_shares": {"O": 0.52, "Si": 0.04, "Hf": 0.03, "Sn": 0.4, "Nb": 0.01}, "threshold_shift_V": 0.637, "largest_force_left_eV_per_angstrom": 0.068, "dopants": {"Nb": {"effective_coordination_number": 4.2, "oxygen_bond_angstrom": 1.882, "share_of_its_oxygens_on_Si": 0.11, "share_of_its_oxygens_on_Hf": 0.44}, "Sn": {"effective_coordination_number": 4.95, "oxygen_bond_angstrom": 2.025, "share_of_its_oxygens_on_Si": 0.48, "share_of_its_oxygens_on_Hf": 0.41}}, "Si_O_Si_bridges": 42, "oxygens_on_one_Si": 14, "O_O_bonds": 0}, "structure_from_the_learned_potentials": {"cell_angstrom": [10.5, 10.5, 29.0], "elements": "O O O Si O Si Si Si O O O O O O Si O Si Si O O O O O O Si O Si O O Si Si Si O Si O O O Si Si O O O O O O O O Si O O O Si O Si O O O O O O Si O Si O Si O Si O Si O Si O O O O O O O Hf O O O O O O Hf Hf Hf O Hf O Hf O O Hf O O O O O O O O O O Hf O O Hf O O O O Hf O Hf Hf O O O O Hf O Hf O O Hf O O O Hf Hf O O Hf Hf Hf Hf O Hf Hf O O Hf O O O O O Sn Sn O Sn O O O O O O Sn O O Nb Sn Sn O O Nb O", "tags": "1010001111111110011110001100010101011111001110111010111000000010011100001121121121221222111112221212112112221122111122222121122111112122222122211111111111111111111111111", "positions_angstrom": [[6.002, 5.807, 10.651], [4.009, 0.845, 5.604], [10.13, 2.403, 13.925], [4.506, 9.771, 5.719], [3.148, 3.468, 6.072], [2.521, 4.906, 6.668], [3.065, 4.726, 9.556], [8.794, 3.055, 9.107], [6.428, 10.13, 12.292], [1.566, 2.646, 11.735], [6.781, 3.854, 12.354], [0.309, 0.607, 11.109], [1.509, 4.455, 9.855], [4.1, 3.799, 13.766], [6.064, 10.452, 13.843], [4.399, 2.02, 7.964], [7.486, 9.611, 5.911], [4.268, 2.005, 9.611], [4.798, 9.465, 14.218], [4.046, 3.549, 10.038], [8.187, 0.485, 10.689], [7.993, 0.663, 5.769], [10.472, 0.589, 6.154], [8.596, 8.468, 5.496], [6.566, 0.25, 10.79], [8.446, 5.586, 11.298], [9.773, 7.464, 6.052], [3.448, 8.718, 5.008], [9.188, 4.302, 8.182], [6.644, 9.583, 16.708], [3.411, 1.947, 6.667], [1.681, 7.502, 13.702], [0.634, 7.739, 5.163], [0.605, 3.767, 11.023], [2.069, 1.305, 7.325], [2.93, 1.199, 10.048], [2.601, 0.943, 12.82], [9.514, 10.146, 11.202], [2.577, 8.143, 10.86], [7.403, 3.574, 9.812], [2.666, 6.396, 5.96], [0.243, 10.16, 8.549], [9.663, 8.767, 10.289], [3.543, 6.074, 10.257], [0.315, 4.751, 12.259], [9.349, 5.873, 5.979], [6.083, 9.719, 9.668], [1.941, 0.734, 11.272], [1.557, 7.899, 9.552], [8.902, 1.745, 8.048], [5.58, 1.509, 10.453], [9.834, 4.478, 6.693], [4.232, 8.204, 10.707], [7.129, 4.684, 11.015], [9.881, 3.003, 10.303], [1.863, 9.152, 6.848], [10.144, 7.732, 7.629], [6.03, 9.548, 5.138], [9.42, 3.087, 5.888], [0.948, 4.583, 6.842], [9.185, 1.55, 6.447], [3.348, 5.159, 8.025], [4.964, 6.881, 10.057], [7.209, 9.273, 7.473], [2.166, 7.961, 5.734], [3.131, 6.338, 18.289], [0.155, 8.566, 8.989], [9.367, 9.76, 12.78], [1.078, 0.036, 7.21], [4.611, 9.432, 7.317], [5.838, 8.989, 8.272], [5.655, 7.423, 8.66], [0.341, 2.548, 18.491], [2.716, 6.662, 14.658], [1.619, 4.323, 23.94], [7.335, 2.658, 15.43], [5.744, 9.227, 18.362], [4.058, 0.814, 23.989], [9.602, 0.899, 18.323], [9.277, 7.928, 16.153], [1.654, 2.577, 21.983], [8.356, 2.625, 18.235], [1.618, 0.823, 23.936], [6.87, 7.818, 23.94], [8.296, 0.756, 19.973], [5.495, 4.318, 22.466], [0.247, 4.32, 22.464], [8.164, 6.066, 23.564], [0.441, 4.383, 20.289], [7.073, 2.624, 19.792], [8.231, 5.934, 17.778], [1.757, 6.126, 19.835], [6.517, 7.998, 16.307], [4.06, 4.316, 23.99], [5.495, 0.816, 22.467], [9.308, 0.819, 23.992], [3.13, 1.901, 18.818], [1.656, 9.568, 21.982], [7.946, 9.923, 17.73], [9.311, 4.318, 23.99], [2.913, 7.813, 20.337], [0.417, 7.796, 20.293], [9.627, 2.571, 22.174], [5.604, 2.682, 18.386], [5.537, 1.46, 13.89], [8.162, 9.566, 23.565], [9.632, 9.571, 22.176], [4.378, 2.566, 22.177], [7.146, 9.574, 19.848], [3.691, 4.17, 16.753], [6.905, 6.069, 21.981], [9.63, 6.069, 22.171], [7.312, 9.972, 14.918], [4.422, 4.42, 18.596], [5.786, 7.803, 20.399], [9.669, 4.307, 18.508], [8.161, 2.568, 23.567], [4.38, 9.565, 22.174], [6.906, 9.563, 21.983], [6.87, 4.32, 23.937], [1.62, 7.817, 23.934], [4.662, 0.76, 18.371], [1.656, 6.065, 21.978], [9.626, 7.727, 18.114], [5.613, 6.102, 18.411], [4.38, 6.066, 22.174], [0.244, 0.822, 22.466], [5.708, 0.731, 20.179], [0.749, 0.771, 20.312], [5.742, 4.347, 20.328], [1.604, 9.427, 19.859], [1.705, 2.649, 19.899], [9.312, 7.816, 23.986], [8.226, 4.411, 19.994], [0.247, 7.817, 22.462], [5.498, 7.816, 22.467], [2.911, 6.065, 23.562], [2.91, 2.568, 23.565], [4.06, 7.815, 23.99], [7.076, 6.072, 19.79], [2.912, 9.565, 23.564], [6.904, 2.567, 21.984], [6.867, 0.817, 23.937], [7.375, 6.259, 15.792], [9.656, 1.136, 16.352], [5.772, 5.183, 15.221], [0.143, 9.519, 18.358], [1.748, 4.194, 14.755], [2.932, 4.357, 19.92], [4.34, 7.826, 18.9], [9.274, 5.706, 13.066], [2.133, 7.273, 12.174], [1.614, 2.482, 13.795], [7.892, 7.125, 13.92], [1.695, 9.008, 14.309], [8.522, 4.808, 14.65], [0.045, 7.186, 13.774], [5.526, 0.293, 16.59], [8.243, 7.846, 19.619], [3.104, 10.358, 14.424], [0.312, 6.125, 18.333], [2.368, 1.389, 15.361], [9.193, 2.763, 15.504], [8.988, 8.719, 14.353], [6.061, 3.396, 14.102], [3.244, 9.674, 18.63], [2.266, 9.635, 11.304], [3.409, 4.919, 15.093], [10.005, 4.028, 16.557]]}, "structure_after_r2SCAN": {"cell_angstrom": [10.5, 10.5, 29.0], "elements": "O O O Si O Si Si Si O O O O O O Si O Si Si O O O O O O Si O Si O O Si Si Si O Si O O O Si Si O O O O O O O O Si O O O Si O Si O O O O O O Si O Si O Si O Si O Si O Si O O O O O O O Hf O O O O O O Hf Hf Hf O Hf O Hf O O Hf O O O O O O O O O O Hf O O Hf O O O O Hf O Hf Hf O O O O Hf O Hf O O Hf O O O Hf Hf O O Hf Hf Hf Hf O Hf Hf O O Hf O O O O O Sn Sn O Sn O O O O O O Sn O O Nb Sn Sn O O Nb O", "tags": "1010001111111110011110001100010101011111001110111010111000000010011100001121121121221222111112221212112112221122111122222121122111112122222122211111111111111111111111111", "positions_angstrom": [[5.911, 5.783, 10.588], [4.009, 0.845, 5.604], [10.15, 2.368, 13.699], [4.506, 9.771, 5.719], [3.148, 3.468, 6.072], [2.521, 4.906, 6.668], [3.008, 4.729, 9.541], [8.751, 3.049, 9.071], [6.428, 10.139, 12.167], [1.519, 2.665, 11.653], [6.537, 3.708, 12.142], [0.224, 0.621, 11.108], [1.447, 4.43, 9.756], [3.648, 3.607, 13.522], [5.719, 10.228, 13.581], [4.399, 2.02, 7.964], [7.486, 9.611, 5.911], [4.207, 2.021, 9.597], [4.46, 9.22, 13.715], [3.991, 3.562, 10.041], [8.148, 0.538, 10.601], [7.993, 0.663, 5.769], [10.472, 0.589, 6.154], [8.596, 8.468, 5.496], [6.54, 0.308, 10.696], [8.33, 5.448, 11.221], [9.773, 7.464, 6.052], [3.448, 8.718, 5.008], [9.188, 4.302, 8.182], [5.994, 9.259, 16.337], [3.411, 1.947, 6.667], [1.54, 7.623, 13.72], [0.634, 7.739, 5.163], [0.551, 3.774, 10.947], [2.069, 1.305, 7.325], [2.876, 1.22, 10.028], [2.44, 0.891, 12.805], [9.436, 10.17, 11.166], [2.513, 8.158, 10.853], [7.307, 3.531, 9.673], [2.666, 6.396, 5.96], [0.243, 10.16, 8.549], [9.606, 8.781, 10.276], [3.457, 6.076, 10.27], [0.288, 4.841, 12.127], [9.349, 5.873, 5.979], [6.022, 9.758, 9.634], [1.858, 0.757, 11.238], [1.492, 7.851, 9.563], [8.902, 1.745, 8.048], [5.522, 1.544, 10.448], [9.834, 4.478, 6.693], [4.171, 8.203, 10.674], [6.993, 4.608, 10.885], [9.789, 3.01, 10.307], [1.863, 9.152, 6.848], [10.144, 7.732, 7.629], [6.03, 9.548, 5.138], [9.42, 3.087, 5.888], [0.948, 4.583, 6.842], [9.185, 1.55, 6.447], [3.348, 5.159, 8.025], [4.885, 6.879, 10.019], [7.209, 9.273, 7.473], [2.166, 7.961, 5.734], [2.568, 6.003, 18.014], [0.126, 8.569, 8.989], [9.188, 9.804, 12.753], [1.078, 0.036, 7.21], [4.611, 9.432, 7.317], [5.838, 8.989, 8.272], [5.655, 7.423, 8.66], [-0.316, 2.147, 18.241], [2.528, 6.744, 14.714], [1.011, 3.995, 23.636], [7.078, 2.507, 14.832], [5.109, 8.905, 18.021], [3.45, 0.486, 23.686], [8.892, 0.592, 17.835], [8.753, 7.75, 16.005], [1.046, 2.249, 21.68], [7.731, 2.349, 17.867], [1.01, 0.495, 23.633], [6.263, 7.49, 23.637], [7.683, 0.469, 19.648], [4.888, 3.989, 22.163], [-0.36, 3.992, 22.161], [7.556, 5.738, 23.261], [-0.172, 4.041, 19.986], [6.505, 2.296, 19.474], [7.726, 5.648, 17.466], [1.185, 5.783, 19.543], [5.973, 7.675, 15.974], [3.453, 3.988, 23.687], [4.888, 0.488, 22.164], [8.701, 0.491, 23.689], [2.546, 1.659, 18.514], [1.048, 9.24, 21.679], [7.175, 9.805, 17.407], [8.704, 3.99, 23.686], [2.286, 7.502, 20.026], [-0.214, 7.472, 19.954], [9.019, 2.243, 21.871], [5.036, 2.317, 18.074], [5.038, 1.195, 13.774], [7.554, 9.238, 23.262], [9.024, 9.243, 21.873], [3.771, 2.238, 21.873], [6.504, 9.305, 19.528], [3.46, 4.012, 16.43], [6.298, 5.741, 21.678], [9.022, 5.741, 21.868], [6.822, 9.754, 14.776], [3.853, 4.072, 18.361], [5.162, 7.506, 20.095], [9.096, 3.964, 18.201], [7.553, 2.24, 23.264], [3.773, 9.237, 21.871], [6.299, 9.235, 21.68], [6.262, 3.992, 23.634], [1.012, 7.489, 23.63], [4.008, 0.476, 18.044], [1.049, 5.737, 21.674], [9.108, 7.373, 17.948], [5.038, 5.767, 18.155], [3.773, 5.738, 21.871], [-0.363, 0.494, 22.163], [5.059, 0.385, 19.864], [0.236, 0.452, 20.088], [5.148, 4.0, 20.035], [0.974, 9.137, 19.557], [1.073, 2.31, 19.606], [8.704, 7.488, 23.683], [7.621, 4.096, 19.675], [-0.36, 7.489, 22.158], [4.891, 7.487, 22.164], [2.304, 5.737, 23.259], [2.303, 2.24, 23.262], [3.453, 7.487, 23.687], [6.492, 5.77, 19.494], [2.304, 9.237, 23.261], [6.296, 2.238, 21.681], [6.26, 0.489, 23.634], [7.062, 6.07, 15.43], [9.13, 0.836, 15.891], [5.429, 5.009, 14.777], [-0.514, 9.259, 18.094], [1.546, 4.329, 14.577], [2.312, 4.033, 19.633], [3.73, 7.523, 18.604], [9.221, 5.72, 12.924], [2.064, 7.359, 12.219], [1.685, 2.547, 13.709], [7.709, 7.078, 13.654], [1.557, 9.096, 14.381], [8.396, 4.759, 14.446], [-0.105, 7.261, 13.73], [4.663, -0.188, 16.17], [7.607, 7.566, 19.306], [3.065, 10.391, 14.451], [-0.222, 5.765, 18.048], [2.29, 1.445, 15.34], [8.935, 2.579, 15.052], [8.722, 8.685, 14.242], [5.598, 3.152, 13.722], [2.62, 9.399, 18.37], [2.186, 9.663, 11.19], [3.237, 4.986, 14.901], [9.674, 3.662, 16.317]]}, "run_times": ["melt and quench of 2 cells with the learned potential PET-MAD, 64 runs (169 atoms): 3,264 to 5,570 s each on 4 vCPUs (AMD EPYC, Intel Xeon).", "r²SCAN relaxation, 126 runs (169 atoms): 157 to 1,310 s each on 16 vCPUs (AMD EPYC, Intel Xeon).", "HSE06 single point, 3 runs (169 atoms): 434 to 859 s each on 16 vCPUs (AMD EPYC, Intel Xeon)."]}